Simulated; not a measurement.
{"title": "Ag dissolved in NiSi", "series": ["Ag in silicides, between the sites", "Ag in silicides, on a metal's site", "Ag in silicides, on a non-metal's site", "Guests in NiSi, between the sites", "Guests in NiSi, on the Ni site", "Guests in NiSi, on the Si site"], "method": "Plane-wave PAW DFT in our DFT code, in a neutral periodic cell of the ideal crystal, of fixed size, at 0 K, with no zero-point energy or spin–orbit coupling. The learned potential PET-MAD-S 1.6 proposed starting structures, and gives none of the values. r²SCAN relaxed them with quicker settings: a 2×2×2 k-mesh, a smearing of 0.2 eV, coarser grids, larger cores for a host's late metals, and plane waves that fade out around 390 eV. r²SCAN's energies are single points at those structures, on a 6×6×6 mesh (interpolated from a coarser one) with that cutoff at 510 eV and a search for lower electronic and magnetic states, and are extrapolated from a smearing of 0.1 eV to none. PBEsol, RPBE and optB86b-vdW gave single points on the coarse mesh, with spin only where r²SCAN has moments and with those structures stretched to each one's own lattice, and take r²SCAN's correction for the mesh.", "definitions": "A solution energy is that of putting one guest atom in the crystal, and is positive where that costs energy. The guest comes from face-centred cubic Ag. A removed host atom goes to a reservoir at either of two limits. Each is where the host meets that pure element (face-centred cubic Ni; diamond-cubic Si) or, if that comes first, where the other element's vacancies cost nothing. Each method has its own limits, which are named as in r²SCAN. These are outer bounds, which ignore antisites, the host's other compounds and any that the guest would form. A relaxation volume is by how much the defect would swell the crystal at a fixed shape (which the bulk modulus also assumes), from the cell's pressure. The strain energy is roughly what that swelling would take off the solution energy, and hasn't been taken off. A route's highest saddle includes the making of any vacancy, and so is its activation energy in equilibrium, along its easiest direction. Routes and sites that aren't listed aren't compared, and may be lower.", "known_errors": "These solution energies haven't been checked against measurements. Interstitials' barriers in compounds haven't been checked against measurements. In compounds, activation energies were on average 51% off the measured ones, and 9 of 10 were too high. That misses our mark for the values. In tests, a final mesh 1.6 times as dense moved 9 solution energies by 0.03 eV on average (0.9% of their size, and 0.06 eV at most). Cells of twice the size moved 15 solution energies by 0.05 eV on average (1.4% of their size, and 0.19 eV at most). VASP in our DFT code's place moved 9 solution energies by 0.01 eV on average (0.3% of their size, and 0.03 eV at most).", "doubts": ["Some of these results are doubtful; see the notes after them."], "host": {"name": "NiSi", "structure": "MnP type", "space_group": "Pnma (62)", "r²SCAN lattice constants, Å": [5.113, 3.343, 5.57], "r²SCAN bulk modulus, GPa": 182, "supercell": "96 sites, at least 11.14 Å from their images", "formation energy, eV per atom": {"r²SCAN": -0.47, "PBEsol": -0.59, "RPBE": -0.46, "optB86b-vdW": -0.49}, "r²SCAN mean Bader charges, e": {"Ni": -0.53, "Si": 0.53}, "r²SCAN chemical potentials, in eV from the pure elements'": {"Ni-rich": {"Ni": 0.0, "Si": -0.95}, "Si-rich": {"Ni": -0.95, "Si": 0.0}}}, "sites": {"on the Ni site": {"solution energy, eV": {"against pure Ni": {"r²SCAN": 2.62, "PBEsol": 2.43, "RPBE": 2.43, "optB86b-vdW": 2.42}, "Ni-rich": {"r²SCAN": 2.62, "PBEsol": 2.43, "RPBE": 2.43, "optB86b-vdW": 2.42}, "Si-rich": {"r²SCAN": 1.68, "PBEsol": 1.25, "RPBE": 1.5, "optB86b-vdW": 1.44}}, "agreement": "r²SCAN, PBEsol, RPBE and optB86b-vdW put its value against pure Ni from 2.42 to 2.62 eV, a spread of 8% of r²SCAN's value.", "in r²SCAN": {"guest's nearest atoms' distances, Å": {"Si": [2.41, 2.47, 2.47, 2.52, 2.52, 2.58], "Ni": [2.66, 2.66, 2.7, 2.7]}, "guest's Bader charge, e": -0.46, "guest's Bader volume, Å³": 15.7, "guest's moment, μB": 0.0, "relaxation volume, Å³": 9.4, "those distances in the perfect crystal, Å": {"Si": [2.26, 2.31, 2.31, 2.36, 2.39, 2.39], "Ni": [2.65, 2.65, 2.69, 2.69]}, "guest's distance from the site, Å": 0.03, "largest move of a host atom, Å": 0.18, "strain energy of the fixed cell, eV": 0.04, "atoms around the guest (x y z from it, Å)": "Si 1.79 0.00 1.62; Si 1.01 1.77 -1.40; Si 1.01 -1.77 -1.40; Si -1.70 -1.76 0.61; Si -1.70 1.76 0.61; Si -0.97 0.00 -2.39; Ni -2.56 0.00 -0.71; Ni 2.57 0.00 -0.71; Ni 0.07 1.69 2.11; Ni 0.07 -1.69 2.11; Ni -0.01 -3.32 -0.04; Ni -0.01 3.32 -0.04; Si -0.88 0.00 3.35"}}, "on the Si site": {"solution energy, eV": {"against pure Si": {"r²SCAN": 1.82, "PBEsol": 1.98, "RPBE": 1.67, "optB86b-vdW": 1.68}, "Ni-rich": {"r²SCAN": 0.87, "PBEsol": 0.8, "RPBE": 0.74, "optB86b-vdW": 0.7}, "Si-rich": {"r²SCAN": 1.82, "PBEsol": 1.98, "RPBE": 1.67, "optB86b-vdW": 1.68}}, "agreement": "r²SCAN, PBEsol, RPBE and optB86b-vdW put its value against pure Si from 1.67 to 1.98 eV, a spread of 17% of r²SCAN's value.", "in r²SCAN": {"guest's nearest atoms' distances, Å": {"Ni": [2.49, 2.5, 2.5, 2.52, 2.52, 2.59], "Si": [2.66, 2.66, 2.97, 3.07, 3.21, 3.21]}, "guest's Bader charge, e": -0.08, "guest's Bader volume, Å³": 15.2, "guest's moment, μB": 0.0, "relaxation volume, Å³": 5.8, "those distances in the perfect crystal, Å": {"Ni": [2.26, 2.31, 2.31, 2.36, 2.39, 2.39], "Si": [2.65, 2.65]}, "guest's distance from the site, Å": 0.13, "largest move of a host atom, Å": 0.25, "strain energy of the fixed cell, eV": 0.02, "atoms around the guest (x y z from it, Å)": "Ni -1.75 0.00 1.77; Ni 1.11 -1.86 -1.26; Ni 1.11 1.86 -1.26; Ni -1.66 1.83 -0.50; Ni -1.66 -1.83 -0.50; Ni 0.95 0.00 2.41; Si 1.83 -1.65 1.01; Si 1.83 1.65 1.01; Si -2.47 0.00 -1.65; Si 2.56 0.00 -1.71; Si -0.68 -1.70 -2.63; Si -0.68 1.71 -2.63; Si 0.04 -3.31 0.13; Si 0.03 3.31 0.13; Ni 0.91 0.00 -3.24; Si -0.68 -1.64 2.91; Si -0.68 1.65 2.91"}}, "added, as an interstitial": {"solution energy, eV": {"r²SCAN": 2.83, "PBEsol": 2.67, "RPBE": 2.61, "optB86b-vdW": 2.63}, "agreement": "r²SCAN, PBEsol, RPBE and optB86b-vdW put it from 2.61 to 2.83 eV, a spread of 8% of r²SCAN's value.", "in r²SCAN": {"form": "The guest is on a site of Ni, 0.07 Å from its centre. An atom of Ni (2.5 Å from the guest) lies off the sites, 2.13 Å from an atom of Si.", "guest's nearest atoms' distances, Å": {"Si": [2.42, 2.5, 2.5, 2.61, 2.62, 2.76], "Ni": [2.53, 2.67, 2.68, 2.68, 2.75]}, "guest's Bader charge, e": -0.27, "guest's Bader volume, Å³": 15.3, "guest's moment, μB": 0.0, "relaxation volume, Å³": 21.8, "atoms around the guest (x y z from it, Å)": "Si -1.81 0.00 -1.60; Si 1.69 1.76 -0.56; Si 1.69 -1.76 -0.56; Ni -1.04 0.00 2.31; Si -1.04 -1.95 1.40; Si -1.04 1.95 1.40; Ni -0.08 -1.71 -2.06; Ni -0.07 1.71 -2.06; Ni 2.57 0.00 0.75; Ni -2.67 0.00 0.63; Si 1.13 0.00 2.51; Ni 0.02 3.36 0.04; Ni 0.02 -3.37 0.04; Si 0.89 0.00 -3.28", "strain energy of the fixed cell, eV": 0.24}}}, "compared": {"Ni-rich": {"lowest of these sites": {"r²SCAN": "Si site", "PBEsol": "Si site", "RPBE": "Si site", "optB86b-vdW": "Si site"}, "each route's highest saddle over the guest on its lowest site, eV": {"as an interstitial": {"r²SCAN": 4.2, "PBEsol": 4.14, "RPBE": 3.91, "optB86b-vdW": 4.11}, "by Ni vacancies": {"r²SCAN": 6.22, "PBEsol": 6.09, "RPBE": 5.76, "optB86b-vdW": 5.99}, "by Si vacancies": {"r²SCAN": 2.14, "PBEsol": 2.27, "RPBE": 1.9, "optB86b-vdW": 2.17}}, "lowest of these routes": {"r²SCAN": "by Si vacancies", "PBEsol": "by Si vacancies", "RPBE": "by Si vacancies", "optB86b-vdW": "by Si vacancies"}}, "Si-rich": {"lowest of these sites": {"r²SCAN": "Ni site", "PBEsol": "Ni site", "RPBE": "Ni site", "optB86b-vdW": "Ni site"}, "each route's highest saddle over the guest on its lowest site, eV": {"as an interstitial": {"r²SCAN": 3.4, "PBEsol": 3.69, "RPBE": 3.15, "optB86b-vdW": 3.37}, "by Ni vacancies": {"r²SCAN": 3.52, "PBEsol": 3.28, "RPBE": 3.15, "optB86b-vdW": 3.29}, "by Si vacancies": {"r²SCAN": 3.23, "PBEsol": 4.18, "RPBE": 2.99, "optB86b-vdW": 3.4}}, "lowest of these routes": {"r²SCAN": "by Si vacancies", "PBEsol": "by Ni vacancies", "RPBE": "by Si vacancies", "optB86b-vdW": "by Ni vacancies"}}}, "notes_on_the_results": {"doubts": ["The route by Ni vacancies has doubts, which its own record lists.", "The route by Si vacancies has doubts, which its own record lists."]}, "run_times": ["r²SCAN relaxation of the perfect supercell, in our DFT code (96 atoms): 26 s on 16 vCPUs (AMD EPYC).", "r²SCAN single points at the full cutoff, on the fine mesh with a search for lower electronic states, and on the coarse mesh, in our DFT code, 10 runs (96 to 97 atoms): 859 to 1,167 s each on 16 vCPUs (AMD EPYC).", "single points in PBEsol, RPBE, optB86b-vdW, in our DFT code, 4 runs (96 to 97 atoms): 66 to 869 s each on 8 vCPUs (AMD EPYC).", "relaxations of a reference crystal or molecule in each functional, in our DFT code, 8 runs (1 to 8 atoms): 6 to 66 s each on 8 vCPUs (AMD EPYC).", "a search for single sites' forms with the learned potential PET-MAD-S 1.6, which only proposes structures, 2 runs (96 atoms): 74 to 122 s each on 4 vCPUs (AMD EPYC).", "r²SCAN relaxations of one site, in our DFT code, 2 runs (96 atoms): 38 to 46 s each on 8 vCPUs (AMD EPYC).", "a search for forms and paths with the learned potential PET-MAD-S 1.6, which only proposes structures (97 atoms): 2,265 s on 8 vCPUs (AMD EPYC).", "a stretch of the search for the lowest path, which is many r²SCAN relaxations and elastic bands, in our DFT code, 2 runs (97 atoms): 1,256 to 2,819 s each on 16 vCPUs (AMD EPYC)."]}